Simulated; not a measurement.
{"title": "A matched pair for the selective deposition of Mo: MoCl₅, with SiMe₃(NMe₂) as the inhibitor, on TiN(100) and on SiO₂", "precursor": "MoCl₅ [molybdenum pentachloride]", "inhibitor": "SiMe₃(NMe₂) [(dimethylamino)trimethylsilane]", "co-reactant": "H₂ [hydrogen]", "series": ["Selective deposition: MoCl₅ [molybdenum pentachloride], after SiMe₃(NMe₂) [(dimethylamino)trimethylsilane], on two surfaces. The first is each member in turn, and the second is amorphous SiO₂ with 4.1 OH per nm²", "Selective deposition: each precursor, after SiMe₃(NMe₂) [(dimethylamino)trimethylsilane], on two surfaces. The first is bare TiN(100), and the second is amorphous SiO₂ with 4.1 OH per nm²", "Selective deposition: MoCl₅ [molybdenum pentachloride], after each inhibitor, on two surfaces. The first is bare TiN(100), and the second is amorphous SiO₂ with 4.1 OH per nm²"], "method": "Plane-wave PAW DFT, on periodic slabs. Learned potentials quenched any glass and proposed the poses and paths, and r²SCAN+rVV10 refined the lowest, so it gives the structures, bond lengths and charges. The other functionals' energies are single points on those structures, with hybrids only where the slab has a gap. A lower pose or path may exist, and only a few sorts of first reaction were searched. On a layer those were up to three sorts at what is left of the surface, and one attack on the inhibitor.", "known_errors": "Such calculations failed our test of whether they predict a measured selectivity. A kinetic rule, which we fixed beforehand, turned their energies into a call of growth on one surface, on the other, or with no selectivity. It was right for 22 of 50 published cases (44%), where always saying “no selectivity” is right for 25. Of the 25 selective cases it got 6 and had 3 backwards, and it called 9 of the other 25 selective. Where all the functionals agreed it was right for 19 of 38. On 24 further cases it got 11, as does that same guess. This tests the slabs, the energies and that rule together, and says nothing of any one energy's accuracy. The simpler comparisons of rates that are given here weren't tested themselves, and neither they nor the methods' agreement should be read as a forecast of whether or where a film grows. Each surface is one small, ideal patch, which is taken to stay as it is. A rate is that of the most reactive site that was found, however scarce, so a face with few such sites can seem as reactive as one with many. Steps, grain boundaries, dirt, later reactions, the precursor's decomposition in the gas and the growth of nuclei are left out, so a ratio of first steps' rates isn't a film's selectivity. This method's transition states missed our check against measurements: r²SCAN+rVV10 put 18 of 19, mostly of small molecules on silicon and metals, lower against the gas than experiments do, and was off by 0.38 eV on average (76% of their mean size, or 3.7 decades in a rate at 250 °C), and rev-vdW-DF2 by 0.30 eV (59%). A second check judged r²SCAN+rVV10's mean errors by pass marks that we fixed beforehand. Its measurements are mostly of small molecules, and its desorptions mostly of weakly bound ones, near 200 K. The 55 free-energy barriers to desorption from metals were 22% off, mostly too high, which passes, but is no better than guessing one value for all (rev-vdW-DF2 was 30% off, mostly too low, and misses). Without Au and Ag r²SCAN+rVV10's error is 32%, which would miss. The 31 on bare oxides and graphite were 18% off, which passes (rev-vdW-DF2 was 29% off, and misses). The 20 prefactors of desorption were 1.5 decades off, mostly too high, which only just passes, but is no better than guessing one value for all. The 16 free-energy barriers to a first reaction on metals were 26% off, mostly too low, which misses (rev-vdW-DF2 was 26% off, mostly too low, and misses). The 14 free-energy barriers to a layer's decomposition on metals were 51% off, mostly too high, which misses, and is no better than guessing one value for all (rev-vdW-DF2 was 50% off, and misses). The worst was four times too high, in a perfect layer that left its fragments no free site, and 3 more layers gave no value. The 10 chances that a precursor reacts at a collision were 4.2 decades off, too high in 8, which misses, and is no better than guessing one value for all (rev-vdW-DF2 was 4.0 decades off, too high in 8, and misses). About half of those references are our estimates from the dose that saturates a face, whereas the calculation is for its best site. The 12 chances that H₂ or CH₄ reacts at a collision with a metal were 1.6 decades off, too high in 12, which passes (rev-vdW-DF2 was 1.0 decades off, too high in 10, and passes). The 43 full layers' densities were 27% off, which misses. On metals the outcome was right for 42 of 43 molecules that react on heating, and 18 of 27 that leave whole, which misses. Another 5 of its slowest cases hadn't ended. No rate was checked for a precursor of Mo, Ru or Hf, on a native oxide, or for any precursor on a layer. The SiO₂ slab isn't in its lowest form. The values here count from the slab as it was prepared, unless they say otherwise.", "definitions": "Energies are electronic ones, in eV, with no zero-point term. A binding energy, a top and a reaction energy count from the surface and the molecule apart, and are negative where they lie lower. A reaction's top is its highest saddle, or what stands in for one, and its products may lie higher still. Its barrier is that top above the whole molecule's bound state, as it's given. No barrier was searched between that state and the gas or a path's start, so the desorption barrier is taken as the binding's size. A reaction's values are those of the site where its path was followed, and its product may lie lower at another. A table of the fastest reaction's rates takes each method's own fastest at each temperature. But on a layer each reaction's way in from the gas was followed too, and gives the top where it's the harder step. A layer's loss counts from the intact layer, with any co-reactant apart. It's that of one of the better-held molecules, so a weaker one may go sooner, and the last ones later. A method that has no value for it is given r²SCAN+rVV10's in the fates. Those and the uptakes are a freshly dosed layer's, before any co-reactant. A star marks what is bound to the surface, and ·H a molecule or ligand that has taken up a hydrogen.", "rates": {"about": "Rates are by transition-state theory, from each named method's energies on r²SCAN+rVV10's structures, with a value for each temperature. The spread is the range of the methods' logarithms. rev-vdW-DF2 and optB88-vdW are close kin, so their agreement shows little. Gases are ideal, with their translation, rigid rotation, symmetry number and spin. Calculated vibrations are r²SCAN+rVV10's harmonic ones, of the whole molecule and of the surface's light atoms that it engages. A small imaginary one counts as real, and any under 50 cm⁻¹ is raised to that. Vibrations from the clean face are r²SCAN+rVV10's harmonic ones for the same sort of state without the inhibitor, so they leave out any entropy that crowding takes. Estimated vibrations come from a rule of ours, which turns a gas's rigid motions into soft vibrations and is fitted to calculated ones, so their prefactors are only typical ones. On 919 calculated states, most of them outside that fit, it misses the free energy's thermal part by 12% on average (about 13-fold in a rate at 280 °C), and by far more with bulky ligands, so it's shifted to match a like calculated state where there is one. Every site is taken to cover 0.2 nm², to match the calculated one, to ignore its neighbours and to trap each molecule that strikes it while it's empty. Desorption follows from that by detailed balance. “At once” marks a constant over kT/h, about 10¹³ s⁻¹, where this theory fails and no spread is given. A reaction's rate is how fast an unreacted site is converted for good, if that were its only reaction. A product can fall back until its by-product leaves, or until a further step uses it up, which is assumed to take a second. Only the time that a site spends unreacted is counted, so a rate can exceed that step's. A layer's group that leaves as a molecule counts as lost only once it's in the gas. An H atom that splits off an arriving molecule on a metal is assumed not to return. The rate includes the wait for a molecule, so it can't exceed the collisions, and methods that all reach that limit may still differ on the barrier. Tunnelling, other conformers and a weakly bound molecule's free gliding are left out, so the spread isn't the whole error. These are single steps on an ideal face, and not rates of growth.", "celsius": [250, 400, 550], "pressures_Pa": {"precursor": 10, "inhibitor": 100, "co-reactant": 100}}, "surfaces": {"TiN(100)": {"is": "bare TiN(100)", "work_function_eV": {"r²SCAN+rVV10": 2.79}}, "SiO₂": {"is": "amorphous SiO₂ with 4.1 OH per nm²", "note": "This is one patch of 1.5 nm² of one glass, whose sites differ from each other and from other patches'. It has strained small rings, and hollows about 5 Å deep.", "slab's_band_edges_from_the_vacuum_eV": {"r²SCAN+rVV10": {"highest_filled": -8.15, "lowest_empty": -1.93}, "HSE06-D3(BJ)": {"highest_filled": -9.09, "lowest_empty": -1.75}}}}, "precursor_on_the_clean_surfaces": {"TiN(100)": {"cell": "1.16 nm², 104 atoms before the gas, 3×3 k-points and 510 eV", "whole_molecule": {"held_by": "4 bonds between its Cl and the face's Ti and 1 bond between its Mo and the face's N", "shortest_distances_Å": {"its Cl to the face's Ti": 2.42, "its Mo to the face's N": 2.23}, "its_most_stretched_bond": "Mo–Cl, by 10%", "bader_charge_of_the_bound_molecule_e": -1.43, "binding_energy_eV": {"r²SCAN+rVV10": -6.57, "rev-vdW-DF2": -5.69, "optB88-vdW": -5.89, "spread": "0.88 eV (13%)"}, "vibrations": "calculated", "desorption": {"log10_prefactor_per_second_at_400_C": 18.9, "log10_rate_constant_per_second": {"r²SCAN+rVV10": [-43.1, -29.3, -20.5], "rev-vdW-DF2": [-34.6, -22.7, -15.1], "optB88-vdW": [-36.6, -24.2, -16.4], "spread": [8.5, 6.6, 5.4]}}}, "fastest_reaction_by_r²SCAN+rVV10_at_400_C": {"equation": "MoCl₅ → MoCl₄* + Cl*", "doubts": ["Some of these results are doubtful; see the notes after them."], "sort": "scission of its Mo–Cl bond", "lengths_at_its_top_Å": {"Mo–Cl, parting": 3.46}, "bader_charge_of_the_gas's_atoms_at_its_end_e": -1.78, "barrier_eV": {"r²SCAN+rVV10": 0.94, "rev-vdW-DF2": 0.86, "optB88-vdW": 0.83, "spread": "0.11 eV (12%)"}, "top_eV": {"r²SCAN+rVV10": -5.63, "rev-vdW-DF2": -4.83, "optB88-vdW": -5.07, "spread": "0.80 eV (14%)"}, "reaction_energy_eV": {"r²SCAN+rVV10": -6.79, "rev-vdW-DF2": -5.97, "optB88-vdW": -6.19, "spread": "0.82 eV (12%)"}, "vibrations": "calculated", "log10_prefactor_per_second_at_400_C": 12.8, "notes_on_the_results": {"doubts": ["By r²SCAN+rVV10 at 400 °C its product mostly falls back, so its rate rests on the assumed further step, and would be higher if that is quicker."]}}, "log10_rate_of_the_fastest_reaction_per_site_per_second": {"r²SCAN+rVV10": [2.2, 1.7, 1.4], "rev-vdW-DF2": [2.8, 2.2, 1.8], "optB88-vdW": [2.9, 2.3, 1.9], "spread": [0.7, 0.6, 0.5]}}, "SiO₂": {"cell": "1.45 nm², 101 atoms before the gas, 1×1 k-points and 540 eV", "whole_molecule": {"held_by": "1 bond between its Mo and the face's O and 1 hydrogen bond between its Cl and the face's H", "shortest_distances_Å": {"its Mo to the face's O": 2.28, "its Cl to the face's H": 2.11}, "bader_charge_of_the_bound_molecule_e": -0.04, "binding_energy_eV": {"r²SCAN+rVV10": -1.08, "rev-vdW-DF2": -0.9, "optB88-vdW": -1.18, "HSE06-D3(BJ)": -1.15, "spread": "0.28 eV (26%)"}, "vibrations": "calculated", "desorption": {"log10_prefactor_per_second_at_400_C": 17.6, "log10_rate_constant_per_second": {"r²SCAN+rVV10": [8.3, 10.4, 11.7], "rev-vdW-DF2": [10.0, 11.7, 12.8], "optB88-vdW": [7.4, 9.7, 11.1], "HSE06-D3(BJ)": [7.6, 9.9, 11.3], "spread": [2.6, 2.0, 1.7]}}}, "fastest_reaction_by_r²SCAN+rVV10_at_400_C": {"equation": "O–H* + MoCl₅ → O–MoCl₄* + HCl", "doubts": ["Some of these results are doubtful; see the notes after them."], "sort": "exchange of its Cl with the face's O–H", "lengths_at_its_top_Å": {"O–H, parting": 1.83, "H–Cl, forming": 1.31, "Mo–O, forming": 1.96}, "barrier_eV": {"r²SCAN+rVV10": 0.66, "rev-vdW-DF2": 0.6, "optB88-vdW": 0.56, "HSE06-D3(BJ)": 0.64, "spread": "0.10 eV (15%)"}, "top_eV": {"r²SCAN+rVV10": -0.41, "rev-vdW-DF2": -0.31, "optB88-vdW": -0.62, "HSE06-D3(BJ)": -0.51, "spread": "0.31 eV (76%)"}, "reaction_energy_with_the_by_product_in_the_gas_eV": {"r²SCAN+rVV10": -0.2, "rev-vdW-DF2": -0.15, "optB88-vdW": -0.4, "HSE06-D3(BJ)": -0.35, "spread": "0.25 eV (125%)"}, "the_same_with_the_product_settled_to_a_lower_form_which_the_rates_do_not_use_eV": {"r²SCAN+rVV10": -0.67, "rev-vdW-DF2": -0.5, "optB88-vdW": -0.65, "HSE06-D3(BJ)": -0.72, "spread": "0.22 eV (33%)"}, "desorption_barrier_of_the_by_product_eV": {"r²SCAN+rVV10": 0.34, "rev-vdW-DF2": 0.31, "optB88-vdW": 0.4, "HSE06-D3(BJ)": 0.37, "spread": "0.09 eV (26%)"}, "vibrations": "calculated", "log10_prefactor_per_second_at_400_C": 13.3, "notes_on_the_results": {"doubts": ["Another proposed path, which might be lower, came to nothing in DFT."]}}, "log10_rate_of_the_fastest_reaction_per_site_per_second": {"r²SCAN+rVV10": [3.1, 2.3, 1.8], "rev-vdW-DF2": [2.2, 1.6, 1.2], "optB88-vdW": [4.1, 3.7, 3.1], "HSE06-D3(BJ)": [3.8, 3.0, 2.4], "spread": [1.9, 2.1, 1.9]}, "other_reactions": [{"equation": "MoCl₅ → MoCl₄* + Cl*", "no_result": "DFT followed it, but its top, its product or its rate was unsound, so its values are left out. As calculated it wasn't clearly faster than those that are given, though it might be."}]}}, "inhibitor_on_the_clean_surfaces": {"TiN(100)": {"cell": "1.16 nm², 104 atoms before the gas, 3×3 k-points and 510 eV", "whole_molecule": {"held_by": "1 bond between its N and the face's Ti", "shortest_distances_Å": {"its N to the face's Ti": 2.53}, "its_most_stretched_bond": "Si–N, by 3%", "bader_charge_of_the_bound_molecule_e": -0.07, "binding_energy_eV": {"r²SCAN+rVV10": -1.21, "rev-vdW-DF2": -0.98, "optB88-vdW": -1.16, "spread": "0.23 eV (19%)"}, "vibrations": "calculated", "desorption": {"log10_prefactor_per_second_at_400_C": 19.1, "log10_rate_constant_per_second": {"r²SCAN+rVV10": [8.7, 11.0, 12.5], "rev-vdW-DF2": [10.9, 12.7, "at once"], "optB88-vdW": [9.2, 11.4, 12.8], "spread": [2.2, 1.7, null]}}}, "fastest_reaction_by_r²SCAN+rVV10_at_400_C": {"equation": "SiMe₃(NMe₂) → C₅H₁₄NSi* + H*, by C–H scission, on the face's metal atoms", "doubts": ["Some of these results are doubtful; see the notes after them."], "sort": "scission of one of its C–H bonds on the face's metal atoms", "lengths_at_its_top_Å": {"C–H, parting": 1.67}, "bader_charge_of_the_gas's_atoms_at_its_end_e": -1.1, "barrier_eV": {"r²SCAN+rVV10": 1.55, "rev-vdW-DF2": 1.55, "optB88-vdW": 1.56, "spread": "0.01 eV (1%)"}, "top_eV": {"r²SCAN+rVV10": 0.33, "rev-vdW-DF2": 0.57, "optB88-vdW": 0.41, "spread": "0.24 eV (73%)"}, "vibrations": "calculated", "log10_prefactor_per_second_at_400_C": 12.4, "notes_on_the_results": {"doubts": ["By r²SCAN+rVV10 at 400 °C its H could return within a second, so its rate holds only if that H is carried off."]}}, "log10_rate_of_the_fastest_reaction_per_site_per_second": {"r²SCAN+rVV10": [-4.5, -3.9, -3.4], "rev-vdW-DF2": [-6.7, -5.6, -4.9], "optB88-vdW": [-5.1, -4.4, -3.9], "spread": [2.2, 1.7, 1.5]}, "other_reactions": [{"equation": "SiMe₃(NMe₂) → C₅H₁₄NSi* + H*, by C–H scission, with the H going to the face's N", "r²SCAN+rVV10": {"top_eV": -0.11}, "notes_on_the_results": {"doubts": ["At 400 °C its product mostly falls back."]}}, {"equation": "SiMe₃(NMe₂) → SiMe₃* + NMe₂*", "r²SCAN+rVV10": {"top_eV": 0.04}, "notes_on_the_results": {"doubts": ["At 400 °C its product mostly falls back."]}}]}, "SiO₂": {"cell": "1.45 nm², 101 atoms before the gas, 1×1 k-points and 540 eV", "whole_molecule": {"held_by": "1 hydrogen bond between its N and the face's H", "shortest_distances_Å": {"its N to the face's H": 1.61}, "its_most_stretched_bond": "Si–N, by 3%", "bader_charge_of_the_bound_molecule_e": 0.12, "binding_energy_eV": {"r²SCAN+rVV10": -1.08, "rev-vdW-DF2": -1.06, "optB88-vdW": -1.3, "HSE06-D3(BJ)": -1.18, "ωB97M-V": -1.06, "spread": "0.24 eV (22%)"}, "vibrations": "calculated", "desorption": {"log10_prefactor_per_second_at_400_C": 18.2, "log10_rate_constant_per_second": {"r²SCAN+rVV10": [8.8, 10.9, 12.2], "rev-vdW-DF2": [9.0, 11.1, 12.4], "optB88-vdW": [6.7, 9.3, 10.9], "HSE06-D3(BJ)": [7.9, 10.2, 11.7], "ωB97M-V": [9.1, 11.1, 12.4], "spread": [2.4, 1.8, 1.5]}}}, "fastest_reaction_by_r²SCAN+rVV10_at_400_C": {"equation": "O–H* + SiMe₃(NMe₂) → O–SiMe₃* + HNMe₂", "doubts": ["Some of these results are doubtful; see the notes after them."], "sort": "exchange of its NMe₂ with the face's O–H", "lengths_at_its_top_Å": {"O–H, parting": 2.16, "H–N, forming": 1.02, "Si–O, forming": 1.93}, "barrier_eV": {"r²SCAN+rVV10": 0.45, "rev-vdW-DF2": 0.48, "optB88-vdW": 0.43, "HSE06-D3(BJ)": 0.54, "ωB97M-V": 0.38, "spread": "0.16 eV (36%)"}, "top_eV": {"r²SCAN+rVV10": -0.64, "rev-vdW-DF2": -0.59, "optB88-vdW": -0.87, "HSE06-D3(BJ)": -0.64, "ωB97M-V": -0.68, "spread": "0.28 eV (44%)"}, "reaction_energy_with_the_by_product_in_the_gas_eV": {"r²SCAN+rVV10": -0.99, "rev-vdW-DF2": -0.92, "optB88-vdW": -1.02, "HSE06-D3(BJ)": -1.01, "ωB97M-V": -1.0, "spread": "0.10 eV (10%)"}, "desorption_barrier_of_the_by_product_eV": {"r²SCAN+rVV10": 0.51, "rev-vdW-DF2": 0.47, "optB88-vdW": 0.66, "HSE06-D3(BJ)": 0.54, "ωB97M-V": 0.54, "spread": "0.19 eV (37%)"}, "vibrations": "calculated", "log10_prefactor_per_second_at_400_C": 12.1, "notes_on_the_results": {"doubts": ["An approximate top stands in for its transition state, so its rate is rough.", "Its top is a saddle that a separate search of ours found, and wasn't converged again here."]}}, "log10_rate_of_the_fastest_reaction_per_site_per_second": {"r²SCAN+rVV10": [3.3, 2.4, 1.7], "rev-vdW-DF2": [2.8, 2.0, 1.4], "optB88-vdW": [5.1, 4.1, 3.2], "HSE06-D3(BJ)": [3.3, 2.3, 1.7], "ωB97M-V": [3.7, 2.6, 2.0], "spread": [2.3, 2.1, 1.8]}}}, "inhibitor_layers": {"TiN(100)": {"form": "a layer of SiC₅H₁₄N from SiMe₃(NMe₂), held by C–Ti and N–Ti bonds (SiMe₃(NMe₂) → SiC₅H₁₄N* + ½ H₂)", "doubts": ["Some of these results are doubtful; see the notes after them."], "molecules_in_the_cell": 4, "molecules_per_nm2": 2.2, "height_Å": 5.5, "bonds_to_the_face": {"C–Ti": {"for_each_molecule": 1.0, "mean_Å": 2.22}, "N–Ti": {"for_each_molecule": 1.0, "mean_Å": 2.41}}, "share_of_the_face_hidden_from_above": 0.92, "widest_opening_from_above_Å": 1.5, "widest_opening_with_one_missing_Å": 5.3, "energy_of_adding_the_first_eV": {"r²SCAN+rVV10": -0.99, "rev-vdW-DF2": -0.67, "optB88-vdW": -0.88, "spread": "0.32 eV (32%)"}, "notes_on_the_results": {"doubts": ["By r²SCAN+rVV10 this form wouldn't be taken up in 100 s at 100 Pa and then stay for a second, between 100 and 300 °C, so the layer may not form.", "The program warned of the cell with 1 molecule (density in vacuum).", "The program warned of the cell with 2 molecules (density in vacuum).", "The program warned of the cell with 3 molecules (density in vacuum).", "The program warned of the cell with 4 molecules (density in vacuum).", "The program warned of the cell with 5 molecules (density in vacuum).", "The program warned of the layer with a hole (density in vacuum)."]}}, "SiO₂": {"form": "a layer of SiC₃H₉ from SiMe₃(NMe₂), held by Si–O bonds, in place of some of the face's H (SiMe₃(NMe₂) + H* → SiC₃H₉* + C₂H₇N)", "molecules_in_the_cell": 4, "molecules_per_nm2": 2.8, "height_Å": 3.1, "bonds_to_the_face": {"Si–O": {"for_each_molecule": 1.0, "mean_Å": 1.67}}, "share_of_the_face_hidden_from_above": 0.79, "widest_opening_from_above_Å": 3.2, "widest_opening_with_one_missing_Å": 5.1, "face's_protons_left_in_the_cell": {"O–H": 2}, "energy_of_adding_the_first_eV": {"r²SCAN+rVV10": -1.06, "rev-vdW-DF2": -0.97, "optB88-vdW": -1.11, "HSE06-D3(BJ)": -1.12, "ωB97M-V": -1.06, "spread": "0.15 eV (14%)"}, "loss_by_heat": {"equation": "C₃H₉OSi* + H* → C₃H₁₀OSi", "doubts": ["Some of these results are doubtful; see the notes after them."], "top_eV": {"r²SCAN+rVV10": 1.49, "rev-vdW-DF2": 1.39, "optB88-vdW": 1.46, "HSE06-D3(BJ)": 1.59, "ωB97M-V": 1.52, "spread": "0.20 eV (13%)"}, "reaction_energy_with_the_by_product_in_the_gas_eV": {"r²SCAN+rVV10": 2.16, "rev-vdW-DF2": 1.95, "optB88-vdW": 2.21, "HSE06-D3(BJ)": 2.31, "ωB97M-V": 2.17, "spread": "0.36 eV (17%)"}, "vibrations": "calculated and estimated", "log10_rate_per_molecule_per_second": {"r²SCAN+rVV10": [-1.4, 2.0, 4.1], "rev-vdW-DF2": [-0.4, 2.7, 4.7], "optB88-vdW": [-1.5, 2.2, 4.3], "HSE06-D3(BJ)": [-2.5, 1.3, 3.5], "ωB97M-V": [-1.7, 1.8, 3.9], "spread": [2.1, 1.4, 1.2]}, "notes_on_the_results": {"doubts": ["Its top has no imaginary vibration among the atoms that were moved, so it's very flat, or needs more of the face to move.", "A path with a saddle 0.28 eV lower was passed over, for its poorer product or its other stages.", "The step C₃H₉OSi* + H* → C₃H₁₀OSi uses up a cell's 2 remaining acidic H, so by itself it can take at most 2 of its 4 molecules, and only thins the layer.", "The layer is crowded, in that its weakest molecule gains 0.4 eV less than a lone one in r²SCAN+rVV10. Any one molecule's loss can relieve that, so a fast loss may only thin the layer."]}}, "loss_by_H₂": {"equation": "C₃H₉Si* + H₂ → C₃H₁₀Si + H*", "doubts": ["Some of these results are doubtful; see the notes after them."], "top_eV": {"r²SCAN+rVV10": 2.46, "rev-vdW-DF2": 2.38, "optB88-vdW": 2.44, "HSE06-D3(BJ)": 2.45, "ωB97M-V": 2.59, "spread": "0.21 eV (9%)"}, "reaction_energy_with_the_by_product_in_the_gas_eV": {"rev-vdW-DF2": 1.13, "optB88-vdW": 1.4, "HSE06-D3(BJ)": 1.21, "ωB97M-V": 1.29}, "vibrations": "calculated", "log10_rate_per_molecule_per_second": {"rev-vdW-DF2": [-19.4, -14.2, -10.9], "optB88-vdW": [-20.0, -14.7, -11.3], "HSE06-D3(BJ)": [-14.7, -11.3], "ωB97M-V": [-21.4, -15.8, -12.2]}, "notes_on_the_results": {"doubts": ["The layer is crowded, in that its weakest molecule gains 0.4 eV less than a lone one in r²SCAN+rVV10. Any one molecule's loss can relieve that, so a fast loss may only thin the layer."]}}}}, "precursor_on_a_full_layer": {"TiN(100)": "It wasn't calculated, since this layer isn't shown to stay at any of these temperatures, by any of the methods.", "SiO₂": {"note": "These take the layer as given, though r²SCAN+rVV10 doesn't show it to stay at 400 or 550 °C.", "cell": "1.45 nm², with 149 atoms in the slab and its layer, 1×1 k-points and a cutoff of 540 eV", "not_searched": ["The clean face's reaction MoCl₅ → MoCl₄* + Cl* wasn't searched here."], "whole_molecule": {"held_by": "no bond or hydrogen bond, going by distances", "shortest_distances_Å": {"its Cl to an inhibitor's H": 2.87}, "height_of_its_Mo_above_the_undisturbed_layer's_highest_heavy_atom_Å": 1.3, "bader_charge_of_the_bound_molecule_e": -0.01, "binding_energy_eV": {"r²SCAN+rVV10": -0.56, "rev-vdW-DF2": -0.51, "optB88-vdW": -0.76, "HSE06-D3(BJ)": -0.73, "spread": "0.25 eV (45%)"}, "vibrations": "estimated", "desorption": {"log10_rate_constant_per_second": {"r²SCAN+rVV10": [12.5, "at once", "at once"], "rev-vdW-DF2": [13.0, "at once", "at once"], "optB88-vdW": [10.6, 12.0, 12.8], "HSE06-D3(BJ)": [10.9, 12.2, 12.9], "spread": [2.4, null, null]}}}, "fastest_reaction_by_r²SCAN+rVV10_at_400_C": {"equation": "O–[C₃H₉Si]* + MoCl₅ → O–MoCl₄* + [C₃H₉Si]Cl, where the inhibitor's group is in square brackets", "sort": "an attack across the Si–O bond that anchors the inhibitor", "lengths_at_its_top_Å": {"Si–O, parting": 2.84, "Si–Cl, forming": 3.61, "Mo–O, forming": 1.97}, "barrier_eV": {"r²SCAN+rVV10": 1.67, "rev-vdW-DF2": 1.73, "optB88-vdW": 1.61, "HSE06-D3(BJ)": 1.74, "spread": "0.13 eV (8%)"}, "top_eV": {"r²SCAN+rVV10": 1.11, "rev-vdW-DF2": 1.22, "optB88-vdW": 0.86, "HSE06-D3(BJ)": 1.01, "spread": "0.36 eV (32%)"}, "reaction_energy_with_the_by_product_in_the_gas_eV": {"r²SCAN+rVV10": 0.11, "rev-vdW-DF2": 0.23, "optB88-vdW": 0.24, "HSE06-D3(BJ)": 0.0, "spread": "0.24 eV (218%)"}, "desorption_barrier_of_the_by_product_eV": {"r²SCAN+rVV10": 0.28, "rev-vdW-DF2": 0.19, "optB88-vdW": 0.57, "HSE06-D3(BJ)": 0.31, "spread": "0.38 eV (136%)"}, "vibrations": "estimated", "log10_prefactor_per_second_at_400_C": 12.2}, "log10_rate_of_the_fastest_reaction_per_site_per_second": {"r²SCAN+rVV10": [-12.0, -9.5, -7.8], "rev-vdW-DF2": [-13.1, -10.3, -8.5], "optB88-vdW": [-9.6, -7.6, -6.3], "HSE06-D3(BJ)": [-11.1, -8.7, -7.2], "spread": [3.5, 2.7, 2.2]}, "other_reactions": [{"equation": "O–H* + MoCl₅ → O–MoCl₄* + HCl", "doubts": ["Some of these results are doubtful; see the notes after them."], "r²SCAN+rVV10": {"top_eV": 1.68, "reaction_energy_with_the_by_product_in_the_gas_eV": 0.57}, "notes_on_the_results": {"doubts": ["Its saddle wasn't followed down to the reactants and the products."]}}]}}, "precursor_on_a_layer_with_one_molecule_missing": {"TiN(100)": "It wasn't calculated, since this layer isn't shown to stay at any of these temperatures, by any of the methods.", "SiO₂": {"note": "These take the layer as given, though r²SCAN+rVV10 doesn't show it to stay at 400 or 550 °C.", "cell": "1.45 nm², with 137 atoms in the slab and its layer, 1×1 k-points and a cutoff of 540 eV", "not_searched": ["The clean face's reaction MoCl₅ → MoCl₄* + Cl* wasn't searched here."], "whole_molecule": {"held_by": "no bond or hydrogen bond, going by distances", "shortest_distances_Å": {"its Cl to the face's Si": 3.53}, "height_of_its_Mo_above_the_undisturbed_layer's_highest_heavy_atom_Å": 0.4, "bader_charge_of_the_bound_molecule_e": 0.0, "binding_energy_eV": {"r²SCAN+rVV10": -0.66, "rev-vdW-DF2": -0.58, "optB88-vdW": -0.86, "HSE06-D3(BJ)": -0.81, "spread": "0.28 eV (42%)"}, "vibrations": "estimated", "desorption": {"log10_prefactor_per_second_at_400_C": 16.5, "log10_rate_constant_per_second": {"r²SCAN+rVV10": [11.6, 12.7, "at once"], "rev-vdW-DF2": [12.4, "at once", "at once"], "optB88-vdW": [9.6, 11.2, 12.2], "HSE06-D3(BJ)": [10.1, 11.6, 12.5], "spread": [2.8, null, null]}}}, "fastest_reaction_by_r²SCAN+rVV10_at_400_C": {"equation": "O–H* + MoCl₅ → O–MoCl₄* + HCl", "sort": "exchange of its Cl with the face's O–H", "lengths_at_its_top_Å": {"O–H, parting": 1.31, "H–Cl, forming": 1.47, "Mo–O, forming": 1.99}, "barrier_eV": {"r²SCAN+rVV10": 0.84, "rev-vdW-DF2": 0.98, "optB88-vdW": 0.98, "HSE06-D3(BJ)": 1.0, "spread": "0.16 eV (19%)"}, "top_eV": {"r²SCAN+rVV10": 0.18, "rev-vdW-DF2": 0.41, "optB88-vdW": 0.12, "HSE06-D3(BJ)": 0.19, "spread": "0.29 eV (161%)"}, "reaction_energy_with_the_by_product_in_the_gas_eV": {"r²SCAN+rVV10": 0.12, "rev-vdW-DF2": 0.32, "optB88-vdW": 0.11, "HSE06-D3(BJ)": 0.03, "spread": "0.29 eV (242%)"}, "vibrations": "calculated and from the clean face and estimated", "log10_prefactor_per_second_at_400_C": 12.1, "notes_on_the_results": {"doubts": ["In DFT its products didn't keep the equation's bonds while they lay together on the surface, so only their energy apart is given."]}}, "log10_rate_of_the_fastest_reaction_per_site_per_second": {"r²SCAN+rVV10": [-2.1, -1.8, -1.5], "rev-vdW-DF2": [-4.3, -3.5, -3.0], "optB88-vdW": [-1.5, -1.3, -1.2], "HSE06-D3(BJ)": [-2.2, -1.9, -1.6], "spread": [2.8, 2.2, 1.8]}, "other_reactions": [{"equation": "O–[C₃H₉Si]* + MoCl₅ → O–MoCl₄* + [C₃H₉Si]Cl, where the inhibitor's group is in square brackets", "doubts": ["Some of these results are doubtful; see the notes after them."], "r²SCAN+rVV10": {"top_eV": 1.19, "reaction_energy_with_the_by_product_in_the_gas_eV": -0.05}, "notes_on_the_results": {"doubts": ["Its saddle wasn't followed down to the reactants and the products."]}}]}}, "comparison": {"about": "These are calculated steps on ideal slabs, and no forecast of whether or where a film grows, even where the methods agree. A rule that we built on such steps called 22 of 50 published cases of selective deposition rightly (44%), where always saying “no selectivity” gets 25. What follows comes from the same states as the rates above. The precursor's uptake is how often an empty site gains it for at least a second. Where the bound molecule stays that long, every collision is assumed to count, less any that a calculated saddle before that state turns back. Otherwise it's the collisions times the chance of its likeliest reaction that leaves its central atom there. It has a range where a product can fall back or carry that atom off, or where the whole molecule, if it ignored its neighbours, would fill most sites but leaves within a second, as the further step that uses that state up takes a second or no time. Where r²SCAN+rVV10 has a by-product leave within that second, its calculated exit is the further step, and gives no range. By our own criterion the inhibitor stays where a lone molecule takes the layer's form within 100 s at 100 Pa, and then can't return to the gas within a second. A form that loses an H to a metal, or an acidic one to a bare metallic nitride's N or a metal's adsorbed O (whose hop to the metal is assumed), stays instead unless it's over 0.2 eV uphill in free energy, with that H adsorbed or gone as H₂ at 0.1 Pa, and always where we lack the H's energy. The layer is then taken to be complete, unless heat removes one of its molecules, or takes one over the top of a scission on a metal (other than a β hydrogen's), within a second, which may only thin it, and the precursor then has no rate. Nor has it where a form that wouldn't last crosses such a top, or loses one of two fragments other than H, sooner than it returns to the gas. Otherwise, where no form stays the surface is taken to be clean, though a few molecules may still break there, and where only another form does, whose layer wasn't calculated, the precursor has no rate. A layer is full by our own cut-off on what a further molecule gains, and a missing molecule's site is as it was before the inhibitor came. Further bonds, cross-links and reactions of a molecule's leftover ligands are left out, and only a few sorts of loss were searched. A form that has given off a by-product is assumed not to return, though on a hydroxylated oxide it might, by taking a neighbouring OH's proton.", "the_inhibitor's_fate": {"TiN(100)": {"r²SCAN+rVV10": ["reacts too slowly to stay", "reacts too slowly to stay", "reacts too slowly to stay"], "rev-vdW-DF2": ["reacts too slowly to stay", "doesn't stay", "doesn't stay"], "optB88-vdW": ["reacts too slowly to stay", "reacts too slowly to stay", "doesn't stay"]}, "SiO₂": {"r²SCAN+rVV10": ["stays", "is thinned by heat", "is thinned by heat"], "rev-vdW-DF2": ["stays", "is thinned by heat", "is thinned by heat"], "optB88-vdW": ["stays", "is thinned by heat", "is thinned by heat"], "HSE06-D3(BJ)": ["stays", "is thinned by heat", "is thinned by heat"], "ωB97M-V": ["stays", "is thinned by heat", "is thinned by heat"]}}, "log10_of_the_precursor's_uptake_on_TiN(100)_over_that_on_SiO₂": {"without the inhibitor": {"r²SCAN+rVV10": [1.0, 1.8, 2.2], "rev-vdW-DF2": [2.0, 2.5, 2.8], "optB88-vdW": [0.0, 0.4, 1.0], "spread": [2.0, 2.1, 1.8]}}, "at_400_C": {"the inhibitor": "By r²SCAN+rVV10, on TiN(100) the inhibitor reacts too slowly to stay, and on SiO₂ it is thinned by heat. On TiN(100) the inhibitor would react in about 10^3.9 s, so a longer dose or a slightly lower barrier would leave some of it. On SiO₂ the inhibitor's own barrier is rough, as its top is no saddle. On SiO₂ heat removes a better-held molecule of the layer in very roughly 10^-2 s (C₃H₉OSi* + H* → C₃H₁₀OSi, +2.2 eV), but that uses up the acidic H, and so only thins it. What that leaves can differ from the calculated gap.", "without the inhibitor": "By r²SCAN+rVV10, on TiN(100) the precursor binds by 6.6 eV and stays, and is assumed to be taken up at every collision, which is an upper limit, as any barrier on its way in is left out. On SiO₂ the precursor is taken up by reacting (O–H* + MoCl₅ → O–MoCl₄* + HCl), at about 10^2 s⁻¹. On SiO₂ that reaction may have an easier way than the one that is given, so the rate may be too low. Its calculated uptake is at least tenfold faster on TiN(100) by r²SCAN+rVV10 and rev-vdW-DF2, but within tenfold on the two by optB88-vdW. It's over 1 s⁻¹ on both by all 3 methods."}}}